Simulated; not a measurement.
{"formula": "RaPb5S6", "space_group": "C2/m", "property": "effective masses", "method": {"name": "r²SCAN+rVV10 without spin–orbit coupling or phonons, as the bare bands' conductivity masses, averaged over each edge's carriers at 300 K", "program": "The DFT code and BoltzTraP2 26.3.1", "known_error": "Without spin–orbit coupling, masses in compounds of Tl, Pb, Bi, Po or At can be far off, and in our tests on two lead chalcogenides were about four times the measured ones or more."}, "notes": ["A carrier's mass is the harmonic mean over directions.", "The distance to the next band is the least at one k-point, among the states within 0.1 eV of the edge.", "Spin–orbit coupling on its heavy atoms can change the masses markedly.", "Coordinates of k are in the reciprocal axes of the conventional cell.", "The remaining notes are on the crystal's structure and ground state.", "Nearly all the compounds of Ra from which the hull is built are copies of like elements' compounds, so a missing competing phase is likelier than usual.", "Without spin–orbit coupling, the gap in r²SCAN+rVV10 of a compound of Pb, Bi or Po can be far wider than the real one, as it is in PbTe and Bi₂Te₃.", "With spin–orbit coupling a gap in r²SCAN+rVV10 is usually too narrow, so it needn't be nearer the real one than the gap without."], "structure": {"cell": {"a": 7.478, "b": 12.787, "c": 7.388, "beta": 109.19}, "sites": [["Ra", "2a", 0, 0, 0], ["Pb", "2d", 0, 0.5, 0.5], ["Pb", "4g", 0, 0.3372, 0], ["Pb", "4h", 0, 0.1703, 0.5], ["S", "4i", 0.2711, 0, 0.7538], ["S", "8j", 0.2369, 0.3262, 0.7387]], "relaxed_in": "r²SCAN+rVV10", "starting_structure": "a guess, made by putting other elements into another crystal's structure, with its cell estimated from like compounds, by learned potentials and a fit to DFT's volumes"}, "values": {"electron_mass_mₑ": 0.26, "electron_masses_by_direction_mₑ": {"at 15° from c": 0.2, "along b": 0.28, "at 15° from the normal to the bc plane": 0.35}, "electron_density_of_states_mass_mₑ": 0.26, "effective_density_of_conduction_states_at_300_K_per_cm3": 3.4e+18, "conduction_bottom_at": "zone-boundary point k = (0, 1, 0)", "distance_to_the_next_conduction_band_eV": 0.56, "hole_mass_mₑ": 0.46, "hole_masses_by_direction_mₑ": {"at 8° from [101]": 0.4, "at 9° from [10−1]": 0.44, "along b": 0.55}, "hole_density_of_states_mass_mₑ": 0.76, "effective_density_of_valence_states_at_300_K_per_cm3": 1.7e+19, "valence_top_at": "zone-boundary point k = (0, 1, 0)", "distance_to_the_next_valence_band_eV": 0.29}, "ground_state": {"method": "r²SCAN+rVV10", "program": "dft", "energy_above_hull_meV_per_atom": 13, "magnetic_order": "none"}, "run_times": {"this_property": ["r²SCAN+rVV10 single point with band energies, 6 runs (12 atoms, 3×3×3 k-mesh): from 8 s (bands at 55 k-points) to 71 s (bands at 283 k-points) on 16 vCPUs, summing to 3.4 min.", "BoltzTraP2, band interpolation and Boltzmann transport (12 atoms, 3 bands, 672 irreducible k-points): 25 s on 4 vCPUs (Intel Xeon).", "Together these used 55 vCPU-minutes."]}}